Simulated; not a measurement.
{"formula": "CaPt2O4", "space_group": "P4_2/mmc", "property": "orbital make-up of the electronic states", "method": {"name": "r²SCAN, with Löwdin's projections of the states", "program": "our DFT code", "known_error": "In our tests on 61 crystals, our DFT code and VASP agreed within 0.05 eV on a centre and 1 point on a share nine times in ten, but another choice of orbitals often changes a share by 10 to 60% of itself, and typically moves a centre by 0.1 eV, or by 0.3 for an early metal's d and 0.7 for a metal's p."}, "notes": ["Our DFT code projects the states on free atoms' orbitals, made orthogonal by Löwdin's method, and our own script averages over energy, so counts and shares are approximate.", "A shell's centre is the mean energy of the middle 80% of its filled states, over all its element's atoms, and its marks are the means around their 10% and 90% points. Its count includes its share of the bonds, so a formally empty shell has one too.", "What a shell has below the lowest energy that is counted, as in the 2s bands of N, O and F, is left out, so its count can be short.", "Energies are from the Fermi level, and states are counted down to −12 eV. A shell may have gaps between its marks, so its centre is a mean and needn't be a level. Weight in a distant band can pull a mark far out, and the centre too.", "Densities of states are of both spins, and are converged to about 5%, except beside narrow peaks and in dips. Those at the Fermi level are averaged over about 0.1 eV, so beside a steep edge they take in its tail.", "The rest of the states lies in shells that aren't named, such as most elements' outer s, or in no orbital, as between the atoms. Most metals' empty p shells aren't projected on, so their neighbours' counts and shares take in part of that weight.", "The empty d shell of Ca is projected on for the shares, and not for the counts.", "The d shell of Ca is wide enough to take in part of the neighbours' states, so its weight at the Fermi level can be too high.", "These states are calculated without spin–orbit coupling, which would split Pt 5d.", "The remaining notes are on the crystal's structure and ground state.", "Without a U, r²SCAN can turn an insulating oxide or halide with moments into a metal.", "r²SCAN can give a metal moments that are too large, or that the real one lacks, and can choose the wrong order."], "caution": "The crystal's structure or ground state is in some doubt; see the notes after the results.", "structure": {"cell": {"a": 5.708, "c": 5.669}, "sites": [["Ca", "2c", 0, 0.5, 0], ["Pt", "4j", 0.2414, 0, 0], ["O", "8n", 0.2426, 0.2426, 0.25]], "relaxed_in": "r²SCAN", "starting_structure": "a calculated one from the Materials Project"}, "values": {"filled_shells": {"Pt 5d": {"electrons_per_atom": 8.0, "centre_eV": -3.62, "lower_mark_eV": -6.6, "upper_mark_eV": -0.6}, "O 2p": {"electrons_per_atom": 4.9, "centre_eV": -3.63, "lower_mark_eV": -6.7, "upper_mark_eV": -0.7}}, "states_at_the_fermi_level_per_eV_per_atom": 0.64, "mean_states_per_eV_per_atom_in_ranges_from_the_fermi_level": {"−1.5 to 0 eV": 0.78, "−0.3 to 0 eV": 0.76, "0 to 0.3 eV": 0.48, "0 to 1.5 eV": 0.19}, "shares_at_the_fermi_level_percent": {"O 2p": 49, "Pt 5d": 46, "Ca 3d": 1, "the rest": 4}, "states_at_the_fermi_level_per_eV_per_atom_of_its_element": {"Ca 3d": 0.055, "Pt 5d": 1.03, "O 2p": 0.55}}, "ground_state": {"method": "r²SCAN", "program": "our DFT code", "energy_above_hull_meV_per_atom": 119, "magnetic_order": "ferromagnetic", "kind_of_order_is_decided_in_this_method": false}, "notes_on_the_results": {"notes": ["Within 1.5 eV of the Fermi level the density of states, per eV and atom and averaged over about 0.1 eV, is highest (1.09) at −0.75 eV. It stays above half of that from −1.23 to +0.08 eV. Within 1.5 eV of the Fermi level it is lowest (0.000) at the upper end of that range.", "The remaining notes are on the crystal's structure and ground state.", "The magnetic order is undecided, since the lowest states are too close to rank with confidence.", "The moments vanish in a run with spin–orbit coupling, so the magnetic order that is given may exist only without it."]}, "run_times": {"this_property": ["Our DFT code, r²SCAN single point with density of states, 4 runs (14 atoms, 12×12×12 k-mesh for the density of states, spin-polarised): from 41 s (6×6×6 k-mesh) to 90 s (10×10×10 k-mesh) on 16 vCPUs (AMD EPYC), summing to 3.9 min.", "Of these, the runs added for the analysis of the shells (methods run: r²SCAN) used 35 vCPU-minutes.", "Of these, the runs added for the analysis of the Fermi level (methods run: r²SCAN) used 28 vCPU-minutes.", "A calculation may also rest on runs that weren't added for it."]}}